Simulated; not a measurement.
{"formula": "Sc3VO", "space_group": "P4/mmm", "property": "altermagnetism and spin splitting", "method": {"name": "r²SCAN", "program": "dft", "known_error": "Its classing of a given order agreed with a second analysis for all 137 antiferromagnets in our tests, so it is as sure as the calculated order and structure."}, "notes": ["These values belong to the calculated collinear order, which may well not be the real one, and another order would have others.", "In the calculated order, spins are opposed in all of the V–V pairs at 4.19 Å and in none at 4.58 Å. The real crystal's pattern can be another.", "The remaining notes are on the crystal's structure and ground state.", "r²SCAN can give a metal moments that are too large, or that the real one lacks, and can choose the wrong order."], "caution": "The crystal's structure or ground state is in some doubt; see the notes after the results.", "values": {"is_altermagnet": false, "largest_spin_moment_within_a_sphere_μB": 2.99}, "structure": {"cell": {"a": 4.579, "c": 4.189}, "sites": [["Sc", "1a", 0, 0, 0], ["Sc", "2e", 0, 0.5, 0.5], ["V", "1c", 0.5, 0.5, 0], ["O", "1b", 0, 0, 0.5]], "relaxed_in": "r²SCAN", "starting_structure": "a calculated one from the Alexandria database"}, "ground_state": {"method": "r²SCAN", "program": "dft", "energy_above_hull_meV_per_atom": 66, "magnetic_order": "antiferromagnetic"}, "notes_on_the_results": {"notes": ["It isn't an altermagnet, since a translation takes one spin's atoms to the other's, which makes the two spins' bands the same at every k-point. None of the orders that were searched is one.", "The remaining notes are on the crystal's structure and ground state.", "The crystal's relaxation began in space group Pm-3m with 5 atoms in the primitive cell, and didn't keep that symmetry.", "Against the structure on which the magnetic orders were first compared, the lowest one's relaxation strains the crystal by up to 5.3%."]}}